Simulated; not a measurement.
{"material": "amorphous Ge₅₄Si₂₆Ti₂₀ oxide", "family": "optical oxide films and glasses", "design": {"base": "Ge", "second": "Ti", "second_percent": 20, "third": "Si", "third_percent": 26, "fourth": null, "fourth_percent": 0}, "nominal_atomic_percent": {"Ge": 18.0, "O": 66.67, "Si": 8.67, "Ti": 6.67}, "method": "One cell of this glass, which learned potentials quenched from the melt and DFT then relaxed. One cell's values scatter about the glass's. Springs kept the hot anions from pairing. So fast a quench leaves more disorder than a real glass has, and the composition may really crystallise or unmix. VASP then calculated the cells in r²SCAN+rVV10 at one k-point, without spin. A cell counts as relaxed if no force is over 0.15 eV/Å. A learned potential proposes how the ions follow a strain or a field, and directions in which it slides are pinned. That can leave one cell's modulus a fifth too high. The moduli are Voigt's averages, an upper bound. Neighbours are counted within 1.32 times the cation's usual distance to its three nearest anions, and their means are over the cations. The mean bond length averages each kind of bond's median. The formation energy is from the elements' crystals and molecules, whose runs had their own cutoff and k-meshes, with no correction. The electrons' responses are plain r²SCAN's. The spectrum is of independent electrons on a finer mesh, with the empty bands raised by HSE06's shift. Tauc's line is fitted where α is 30,000 to 200,000 per cm, and no gap is given where it ends well below the cells' lowest transitions. The index is at 633 nm, from ε∞ in a finite field, with that spectrum's dispersion.", "check_against_measurements": {"summary": "Against measurements on dense films and bulk glasses of oxides and oxynitrides, this method's mean error, and its root-mean-square error in a change, were: density 1% low and 5% (45 cases); Young's modulus 18% low and 21% (29 cases); index 1% high and 3% (34 cases); dielectric constant κ 3% low and 37% (76 cases); Tauc gap 13% low and 23% (31 cases, and 1 with no value). Over amorphous materials of all sorts, they were 1% high and 2% for 50 bond lengths, and 1% high and 13% for 53 coordination numbers. No formation energy or thermal conductivity was compared.", "properties": {"density": {"bar": "met", "least_change_taken_as_resolved": "12%"}, "Young's modulus": {"bar": "missed, with an error in a change of 21% (23% among films), against a bar of 11% and 64% for predicting no change", "least_change_taken_as_resolved": "26%"}, "refractive index": {"bar": "missed, with an error in a change of 4.1% among films, against a bar of 3.5% and 19% for predicting no change", "least_change_taken_as_resolved": "7%"}, "dielectric constant κ": {"bar": "missed, with an error in a change of 37% (45% among films), against a bar of 15% and 90% for predicting no change", "least_change_taken_as_resolved": "57%"}, "Tauc gap": {"bar": "missed, with an error in a change of 23%, against a bar of 9% and 39% for predicting no change", "least_change_taken_as_resolved": "26%"}, "mean bond length": {"bar": "missed, with an error in a change of 2.7% among films, against a bar of 2% and 22% for predicting no change", "least_change_taken_as_resolved": "4%"}, "mean coordination number": {"bar": "missed, with an error in a change of 13% (15% among films), against a bar of 10% and 69% for predicting no change", "least_change_taken_as_resolved": "17%"}}}, "atoms_in_the_cell": {"Ge": 18, "O": 68, "Si": 9, "Ti": 7}, "density_g_per_cm3": 3.475, "youngs_modulus_gpa": 62.292, "mean_coordination": 4.265, "mean_bond_length_angstrom": 1.746, "formation_energy_ev_per_atom": -2.335, "static_dielectric_constant": 8.593, "refractive_index": 1.746, "tauc_gap_ev": 4.876, "bulk_modulus_gpa": 47.879, "shear_modulus_gpa": 24.273, "electronic_dielectric_constant": 2.969, "hse06_gap_between_levels_at_gamma_ev": 4.722, "failures": [], "structure_from_the_learned_potential": {"cubic_cell_side_angstrom": 11.282, "positions_angstrom": {"Ge": [[7.224, 8.025, 10.243], [7.826, 4.198, 6.644], [0.849, 7.964, 7.543], [9.328, 1.499, 8.621], [6.873, 8.545, 4.987], [7.067, 10.638, 8.89], [8.088, 4.239, 3.559], [11.272, 10.366, 5.579], [3.14, 4.38, 0.118], [6.021, 6.482, 7.579], [3.171, 5.775, 8.62], [4.5, 7.207, 3.026], [8.059, 5.765, 0.844], [10.727, 4.521, 11.275], [4.741, 11.245, 2.07], [1.593, 6.282, 2.083], [2.816, 9.885, 9.19], [0.635, 2.751, 6.904]], "O": [[11.192, 9.49, 7.041], [5.336, 5.692, 3.182], [8.402, 1.224, 1.707], [0.404, 6.39, 3.361], [1.563, 11.044, 5.141], [1.229, 7.744, 1.171], [2.284, 8.906, 7.891], [10.837, 3.241, 1.091], [3.655, 5.661, 10.336], [2.831, 6.614, 3.373], [8.34, 8.07, 4.095], [5.419, 8.38, 3.922], [10.265, 0.059, 9.027], [10.8, 8.623, 10.667], [10.915, 9.067, 4.264], [1.789, 1.863, 7.84], [10.069, 0.316, 5.377], [1.617, 10.692, 10.116], [4.873, 1.277, 0.92], [6.677, 3.587, 2.684], [2.572, 9.045, 3.902], [6.716, 7.474, 6.344], [1.29, 7.342, 5.921], [3.665, 8.723, 10.195], [6.031, 8.766, 11.262], [4.767, 2.05, 9.626], [6.762, 2.746, 11.142], [4.294, 6.727, 7.682], [3.955, 10.013, 1.148], [6.388, 10.758, 2.36], [8.342, 7.28, 0.074], [3.764, 0.154, 3.516], [4.2, 7.453, 1.309], [8.064, 9.335, 9.46], [2.442, 3.048, 10.532], [5.491, 0.916, 6.599], [5.77, 9.926, 7.95], [1.569, 6.433, 8.51], [8.756, 4.474, 11.022], [6.539, 0.243, 10.303], [7.431, 1.097, 4.124], [6.701, 6.794, 9.165], [7.763, 2.51, 6.231], [11.138, 4.434, 9.635], [7.081, 10.176, 5.522], [10.617, 7.183, 7.987], [9.394, 3.149, 3.834], [1.719, 4.906, 1.051], [8.89, 10.389, 3.057], [3.647, 11.218, 8.354], [4.288, 3.997, 1.373], [0.67, 4.49, 6.93], [8.668, 5.49, 2.433], [6.358, 5.448, 0.765], [8.019, 0.405, 7.828], [3.35, 4.088, 8.127], [3.97, 10.197, 5.871], [10.752, 11.242, 0.504], [8.068, 2.888, 8.793], [10.298, 2.302, 7.427], [10.014, 8.301, 1.959], [10.583, 6.15, 0.59], [0.692, 2.455, 5.186], [11.048, 1.184, 2.798], [9.356, 1.959, 10.562], [9.198, 4.944, 7.419], [6.342, 4.783, 7.38], [7.703, 4.999, 5.051]], "Si": [[10.917, 7.758, 0.727], [9.485, 8.935, 3.335], [4.703, 10.887, 7.132], [2.989, 10.451, 4.591], [4.455, 8.73, 0.319], [8.141, 3.045, 10.393], [7.748, 0.233, 2.812], [5.697, 1.54, 10.823], [5.643, 4.631, 1.989]], "Ti": [[10.142, 1.487, 1.227], [10.839, 5.373, 8.044], [3.133, 2.509, 8.923], [7.208, 0.792, 5.921], [1.253, 7.767, 4.264], [10.525, 1.833, 4.348], [11.115, 10.412, 10.283]]}}, "structure_relaxed_by_dft": {"cubic_cell_side_angstrom": 11.254, "positions_angstrom": {"Ge": [[7.192, 7.978, 10.212], [7.942, 4.048, 6.703], [0.853, 7.994, 7.543], [9.36, 1.432, 8.727], [6.902, 8.417, 4.992], [7.007, 10.592, 8.878], [7.953, 4.334, 3.526], [11.106, 10.385, 5.621], [3.084, 4.34, 0.029], [6.08, 6.349, 7.561], [3.198, 5.768, 8.542], [4.506, 7.207, 2.997], [8.058, 5.758, 0.801], [10.826, 4.477, 0.072], [4.583, 0.082, 2.062], [1.606, 6.221, 2.107], [2.893, 9.934, 9.098], [0.63, 2.73, 6.854]], "O": [[11.149, 9.489, 7.076], [5.354, 5.699, 3.095], [8.247, 1.082, 1.536], [0.421, 6.34, 3.391], [1.406, 11.086, 5.145], [1.261, 7.669, 1.169], [2.327, 8.939, 7.822], [10.869, 3.119, 1.096], [3.606, 5.668, 10.282], [2.839, 6.633, 3.369], [8.376, 7.936, 4.149], [5.42, 8.332, 3.973], [10.22, 11.186, 9.128], [10.84, 8.613, 10.684], [10.827, 9.095, 4.272], [1.96, 1.838, 7.528], [9.753, 0.216, 5.623], [1.711, 10.744, 10.056], [4.78, 1.333, 0.853], [6.605, 3.578, 2.62], [2.517, 9.093, 3.914], [6.804, 7.431, 6.409], [1.245, 7.383, 5.897], [3.757, 8.778, 10.111], [6.067, 8.76, 0.038], [4.789, 2.099, 9.521], [6.725, 2.76, 11.075], [4.355, 6.652, 7.577], [3.944, 10.019, 1.148], [6.174, 10.923, 2.617], [8.373, 7.266, 0.02], [3.483, 0.301, 3.412], [4.188, 7.47, 1.284], [8.009, 9.274, 9.384], [2.414, 2.993, 10.411], [5.742, 0.918, 6.504], [5.759, 9.918, 7.834], [1.612, 6.458, 8.431], [8.791, 4.419, 11.04], [6.441, 0.21, 10.283], [7.804, 1.092, 4.121], [6.639, 6.707, 9.189], [8.296, 2.409, 6.113], [11.24, 4.518, 9.684], [7.149, 10.089, 5.476], [10.615, 7.163, 8.016], [9.327, 3.305, 3.5], [1.648, 4.867, 0.991], [8.664, 10.18, 2.926], [3.725, 0.036, 8.269], [4.221, 4.026, 1.313], [0.784, 4.467, 6.922], [8.457, 5.681, 2.477], [6.346, 5.42, 0.652], [8.033, 0.397, 7.89], [3.384, 4.08, 8.069], [3.934, 10.404, 5.76], [10.894, 0.029, 0.617], [8.069, 2.897, 8.728], [10.526, 2.35, 7.877], [10.039, 8.242, 1.979], [10.513, 6.096, 0.676], [0.175, 2.409, 5.217], [10.533, 1.019, 3.041], [9.273, 1.914, 10.546], [9.28, 4.92, 7.402], [6.428, 4.641, 7.424], [7.622, 4.882, 5.122]], "Si": [[10.916, 7.698, 0.742], [9.437, 8.85, 3.326], [4.765, 10.967, 7.018], [2.838, 10.551, 4.556], [4.471, 8.753, 0.309], [8.112, 3.06, 10.339], [7.691, 0.199, 2.762], [5.656, 1.566, 10.753], [5.608, 4.634, 1.884]], "Ti": [[10.056, 1.445, 1.345], [10.913, 5.364, 8.047], [3.149, 2.478, 8.794], [7.486, 0.604, 5.923], [1.211, 7.797, 4.245], [9.874, 1.875, 4.486], [11.199, 10.406, 10.367]]}}, "run_times": ["melt and quench on the learned potential PET-MAD-S 1.6 (with VASP's single points, to correct its pressure), 6 runs (99 to 102 atoms): 3,785 to 10,207 s each on 4 vCPUs (AMD EPYC, Intel Xeon).", "r²SCAN+rVV10 relaxation in VASP, 6 runs (99 to 102 atoms): 848 to 2,842 s each on 16 vCPUs (AMD EPYC, Intel Xeon).", "r²SCAN response to a field in VASP, 4 runs (99 to 102 atoms): 1,240 to 4,559 s each on 16 vCPUs (AMD EPYC, Intel Xeon).", "r²SCAN response to a field in VASP (again, by damped steps, as the Born charges had missed their sum rule), 3 runs (99 to 102 atoms): 1,809 to 4,408 s each on 16 vCPUs (AMD EPYC, Intel Xeon).", "r²SCAN+rVV10 force constants in VASP, 4 runs (99 to 102 atoms): 1,253 to 2,084 s each on 16 vCPUs (AMD EPYC, Intel Xeon).", "r²SCAN+rVV10 elastic constants in VASP, 6 runs (99 to 102 atoms): 1,891 to 3,977 s each on 16 vCPUs (AMD EPYC, Intel Xeon).", "HSE06 levels in VASP, 4 runs (99 to 102 atoms): 318 to 375 s each on 16 vCPUs (AMD EPYC, Intel Xeon).", "r²SCAN optical spectrum in VASP, 4 runs (99 to 102 atoms): 772 to 1,516 s each on 16 vCPUs (AMD EPYC, Intel Xeon)."]}